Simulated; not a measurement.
{"formula": "ZnInON", "space_group": "Pmc2_1", "property": "electric field gradients and quadrupole couplings", "method": {"name": "r²SCAN", "program": "dft", "known_error": "In our tests on 74 crystals, 83 quadrupole couplings of various elements lay typically 10% from the measured ones, and within 25% four times in five, though small ones can be far off."}, "notes": ["The gradients are for atoms at rest. Vzz is the tensor's principal value of largest size. A coupling is the size of eQVzz/h, for the isotope's tabulated quadrupole moment Q (Stone, IAEA, INDC(NDS)-0833, 2021).", "Spin–orbit coupling is left out, which can move the gradients at and beside In. In our tests it moved some heavy elements' by next to nothing, and Bi's in Bi₂Se₃ by over half.", "The remaining notes are on the crystal's structure and ground state.", "The gap of an oxide of Zn, Cd, In or tetravalent Sn in r²SCAN is often half the real one."], "caution": "Some of these results are doubtful; see the notes after them.", "values": {"sites": {"Zn": {"Vzz_1e21_V_per_m2": -7.79, "asymmetry": 0.52, "isotope": "67Zn", "quadrupole_coupling_size_MHz": 23.0, "highest_NQR_line_MHz": 6.58}, "In": {"Vzz_1e21_V_per_m2": -10.9, "asymmetry": 0.67, "Vzz_axis": "at 36° to its shortest bond (to N)", "isotope": "115In", "quadrupole_coupling_size_MHz": 204, "highest_NQR_line_MHz": 32.7}, "O": {"Vzz_1e21_V_per_m2": 2.08, "asymmetry": 0.93, "isotope": "17O", "quadrupole_coupling_size_MHz": 1.29, "highest_NQR_line_MHz": 0.344}, "N": {"Vzz_1e21_V_per_m2": 1.26, "asymmetry": 0.97, "isotope": "14N", "quadrupole_coupling_size_MHz": 0.622, "highest_NQR_line_MHz": 0.618}}}, "structure": {"cell": {"a": 3.453, "b": 5.809, "c": 5.452}, "sites": [["Zn", "2a", 0, 0.1772, 0], ["In", "2b", 0.5, 0.332, 0.4863], ["O", "2a", 0, 0.1568, 0.619], ["N", "2b", 0.5, 0.3168, 0.0973]], "relaxed_in": "r²SCAN", "starting_structure": "a calculated one from the Open Quantum Materials Database"}, "ground_state": {"method": "r²SCAN", "program": "dft", "energy_above_hull_meV_per_atom": 51, "magnetic_order": "none"}, "notes_on_the_results": {"notes": ["By Löwdin's projections, In's p orbital along the axis of Vzz holds 0.49 electrons, and the two across it 0.42 each on average. These counts move charge from anions to cations, so they compare only between sites with like neighbours, and to about 0.03 electron. In our tests an imbalance of under 0.2 electron followed the gradient poorly.", "Where the asymmetry is near 1, Vzz's sign and axis say little."]}, "run_times": {"this_property": ["r²SCAN single point with electric field gradients (8 atoms, 350 k-points): 14 s on 4 vCPUs (AMD EPYC).", "r²SCAN single point (8 atoms, 350 k-points): 17 s on 4 vCPUs (AMD EPYC).", "Together these used 2.1 vCPU-minutes."]}}